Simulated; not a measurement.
{"reaction": "ScCl3(OH2) → ScCl3 + H2O", "what": "Loss of OH2 from aquatrichloroscandium as a neutral molecule, in the gas", "ligands": {"OH2": "aqua"}, "about": "Each species is calculated as one uncharged molecule in vacuum, in its lowest form found, whatever its form in a real solid, liquid or vapour. Molecules are chosen to fill series, and some have never been made.", "series": ["Loss of OH2 from MCl3(OH2) as a neutral molecule, in the gas", "Loss of L from ScCl3L as a neutral molecule, in the gas"], "method": {"program": "The DFT code, in Gaussian basis sets, with all electrons and scalar relativity (X2C).", "structures": "Shapes, conformers and spins were searched with the learned potential OrbMol-v2. The lowest few of each spin were then relaxed in PBE0-D3(BJ), which also gave the harmonic vibrations. That used x2c-TZVPPall on C and H, and the energies' basis on other atoms.", "energies": "Single points on those structures, each with a search for lower electronic states, in x2c-TZVPPall (quadruple zeta from K on) with added diffuse functions, and with no counterpoise correction. Open shells are unrestricted, and so is a singlet where that lowers it. Each species has the spin that is lowest in ωB97M-V, which is the main method. ωB97M(2) is a double hybrid.", "CCSD(T)": "On restricted Hartree–Fock orbitals, in x2c-TZVPPall, plus MP2's change on going to x2c-QZVPPall with added diffuse functions. Hf to Hg instead have cc-pwCVTZ-PP and cc-pwCVQZ-PP, with core potentials. The valence is correlated, with any shells just under it, and the rest is frozen. It isn't extrapolated to a complete basis.", "thermal_terms": "An ideal gas at 1 bar, of rigid rotors with PBE0-D3(BJ)'s unscaled harmonic vibrations. The entropy of modes under about 100 cm⁻¹ is damped by Grimme's formula. Only one conformer counts, so entropies and free energies of floppy molecules are rough. All the methods share these terms, and the spin–orbit shift.", "charges_and_bond_orders": "Intrinsic charges and spin populations come from the DFT code's own form of intrinsic atomic orbitals, and bond orders are Wiberg–Mayer indices in similar orbitals.", "spin_orbit_coupling": "Only degenerate radicals' first-order lowering is counted, from their PBE0 orbitals, or for a free atom from the DFT code's built-in PBE atom."}, "check_against_measurements": "This reaction counts as unchecked, as the check had too few cases like it. On 25 measured binding enthalpies of neutral ligands (mostly CO on transition metals, and amines and ethers on group 13), ωB97M-V is off by a mean of 13 kJ/mol (12%), and misses the marks that were set beforehand.", "check_of_the_search": "Of 139 random reactions that were searched again, with 2.5 times the effort and other random starts, 0 of 263 species and 2 of 32 saddles came out over 4 kJ/mol lower. The largest fall in a barrier was 41 kJ/mol (13%). The reaction enthalpies moved by a mean of 0.1 kJ/mol (0.04%). That leaves out 1 whose repeat hadn't ended.", "products_less_reactants": {"enthalpy_at_298_K_kJ_per_mol": {"ωB97M-V": 120.2, "PBE0-D3(BJ)": 117.2, "r²SCAN-D4": 120.1, "ωB97M(2)": 122.7, "CCSD(T)": 126.3}, "agreement": "The 5 values agree on its sign. They span 9 kJ/mol, or 8% of ωB97M-V's.", "its_parts_kJ_per_mol": {"ωB97M-V electronic energy": 127.1, "spin–orbit shift": 0.0, "PBE0-D3(BJ) zero-point energy": -8.9, "heating to 298 K": 2.1}, "PBE0-D3(BJ)_entropy_at_298_K_J_per_mol_K": 122, "ωB97M-V_Gibbs_energy_at_1_bar_kJ_per_mol": {"298 K": 84, "500 K": 59, "700 K": 34}, "D3(BJ)_dispersion's_part_of_PBE0's_value_kJ_per_mol": 6.6}, "the_broken_bond_in_PBE0-D3(BJ)": {"ligand": "OH2", "distances_Å": {"Sc–O": 2.178}, "bond_order": 0.34, "relaxed_force_constant_N_per_m": 101, "ligand's_intrinsic_charge_e": 0.16, "ligand's_Bader_charge_e": 0.06, "electronic_energy_to_part_the_unrelaxed_fragments_kJ_per_mol": 130, "their_relaxation_afterwards_kJ_per_mol": {"the rest": -5, "the ligand": -1}}, "ceilings_on_the_rate": {"method": "A rough ceiling, as no path was searched: the equilibrium constant, times the rate at which the two products would rejoin if every collision of hard spheres 5 Å across did so, and at most kT/h. A barrier to rejoining, a change of spin or the need to line up makes the real rate lower, perhaps by powers of ten. It's the forward rate alone, in the high-pressure limit, so a small molecule at a reactor's pressure can be far slower, and a surface far faster. The rates aren't checked against measurements, and an error of 10 kJ/mol changes one 8-fold at 300 °C. The methods share their entropies, whose error can be tenfold too, and isn't in the spread.", "200 °C": {"log10_of_the_rate_per_s": {"ωB97M-V": 3.1, "PBE0-D3(BJ)": 3.5, "r²SCAN-D4": 3.1, "ωB97M(2)": 2.9, "CCSD(T)": 2.5}, "spread_across_methods_in_powers_of_ten": 1.0, "in_ωB97M-V": {"set_by": "the products' parting", "ΔH_kJ_per_mol": 118, "log10_of_the_prefactor_of_exp(−ΔH/RT)_per_s": 16.2}}, "300 °C": {"log10_of_the_rate_per_s": {"ωB97M-V": 5.4, "PBE0-D3(BJ)": 5.7, "r²SCAN-D4": 5.4, "ωB97M(2)": 5.2, "CCSD(T)": 4.9}, "spread_across_methods_in_powers_of_ten": 0.8, "in_ωB97M-V": {"set_by": "the products' parting", "ΔH_kJ_per_mol": 117, "log10_of_the_prefactor_of_exp(−ΔH/RT)_per_s": 16.1}}, "400 °C": {"log10_of_the_rate_per_s": {"ωB97M-V": 7.0, "PBE0-D3(BJ)": 7.2, "r²SCAN-D4": 7.0, "ωB97M(2)": 6.8, "CCSD(T)": 6.5}, "spread_across_methods_in_powers_of_ten": 0.7, "in_ωB97M-V": {"set_by": "the products' parting", "ΔH_kJ_per_mol": 115, "log10_of_the_prefactor_of_exp(−ΔH/RT)_per_s": 15.9}}}, "species": [{"species": "ScCl3(OH2)", "name": "aquatrichloroscandium", "formula": "H2Cl3OSc", "spin": "singlet", "starts_relaxed": {"by the learned potential": 40, "by DFT, until clearly higher": 3}, "in_PBE0-D3(BJ)": {"bonds_to_the_centre": [{"ligand": "Cl", "count": 2, "distances_Å": {"Sc–Cl": 2.3}, "bond_order": 0.87, "relaxed_force_constant_N_per_m": 184, "ligand's_intrinsic_charge_e": -0.48}, {"ligand": "Cl", "count": 1, "distances_Å": {"Sc–Cl": 2.284}, "bond_order": 0.91, "relaxed_force_constant_N_per_m": 208, "ligand's_intrinsic_charge_e": -0.46}, {"ligand": "OH2", "count": 1, "distances_Å": {"Sc–O": 2.178}, "bond_order": 0.34, "relaxed_force_constant_N_per_m": 101, "ligand's_intrinsic_charge_e": 0.16}], "angles_degrees": {"Cl–Sc–Cl": [117, 119], "Cl–Sc–O": [93, 94, 109]}, "centre's_charge_e": {"intrinsic": 1.26, "Bader": 2.02}, "dipole_moment_D": 5.11, "highest_filled_level_eV": -8.74, "orbital_gap_eV": 6.85, "zero_point_energy_kJ_per_mol": 75.0, "entropy_at_298_K_J_per_mol_K": 397, "strongest_harmonic_infrared_bands_[cm⁻¹,km/mol]": [[376, 236], [430, 112], [474, 240], [1626, 121], [3905, 150]], "atoms_Å": "Sc 0.000 0.000 0.000; Cl 0.781 -0.636 -2.067; Cl 1.545 0.351 1.645; Cl -2.099 -0.679 0.647; O -0.699 1.934 -0.718; H -0.501 2.119 -1.642; H -1.633 2.114 -0.574"}}, {"species": "ScCl3", "name": "scandium trichloride", "formula": "Cl3Sc", "spin": "singlet", "starts_relaxed": {"by the learned potential": 16, "by DFT, until clearly higher": 3}, "in_PBE0-D3(BJ)": {"bonds_to_the_centre": [{"ligand": "Cl", "count": 3, "distances_Å": {"Sc–Cl": 2.269}, "bond_order": 0.94, "relaxed_force_constant_N_per_m": 221, "ligand's_intrinsic_charge_e": -0.44}], "angles_degrees": {"Cl–Sc–Cl": [120]}, "centre's_charge_e": {"intrinsic": 1.32, "Bader": 2.01}, "dipole_moment_D": 0.01, "highest_filled_level_eV": -9.26, "orbital_gap_eV": 6.06, "zero_point_energy_kJ_per_mol": 9.4, "entropy_at_298_K_J_per_mol_K": 330, "strongest_harmonic_infrared_bands_[cm⁻¹,km/mol]": [[481, 384]], "atoms_Å": "Sc 0.000 0.000 0.000; Cl -1.474 -0.930 -1.454; Cl -0.661 0.530 2.105; Cl 2.135 0.407 -0.653"}}, {"species": "H2O", "name": "water", "formula": "H2O", "smiles": "O", "spin": "singlet"}], "run_times": ["search over shapes, conformers and spins, with the learned potential OrbMol-v2, 3 runs (3 to 7 atoms): 13 to 47 s each on 4 vCPUs (AMD EPYC).", "PBE0-D3(BJ) relaxations and vibrations, in the DFT code, 3 runs (3 to 7 atoms): 7 to 378 s each on 4 vCPUs (AMD EPYC).", "single points in four functionals, with PBE0's charges and bond orders, in the DFT code, 3 runs (3 to 7 atoms): 13 to 67 s each on 4 vCPUs (AMD EPYC).", "CCSD(T) in a triple-zeta basis, and MP2 in a quadruple-zeta one, in the DFT code, 2 runs (4 to 7 atoms): 23 to 45 s each on 8 vCPUs (AMD EPYC).", "CCSD(T) in a triple-zeta basis, and MP2 in a quadruple-zeta one, in the DFT code (3 atoms): 3 s on 4 vCPUs (AMD EPYC).", "PBE0-D3(BJ) single points of the two unrelaxed fragments, in the DFT code (4 atoms): 13 s on 4 vCPUs (AMD EPYC)."]}